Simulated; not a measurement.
{"property": "hyperfine couplings of a paramagnetic defect, as ESR and ENDOR would see them", "host": "wurtzite AlN", "formula": "AlN", "defect": "Ru on a site of Al", "symbol": "Ru_Al", "charge": 2, "spin_S": "1/2", "method": "Every coupling is calculated by DFT, and not measured, in the plane-wave PAW program VASP 6.6.1 (a patched build), with the tensors as in Szász, Hornos, Marsman and Gali (Phys. Rev. B 88, 075202). Each is under its method's name: the screened hybrid HSE06; DD-PBE0, an unscreened hybrid with a share of 1/ε∞ = 0.236 of exact exchange (with ε∞ from r²SCAN in our DFT code); the meta-GGA r²SCAN; or the GGA PBEsol. With less exact exchange a trapped carrier tends to spread further. The cell has 160 sites, on r²SCAN's lattice from our DFT code, with the Γ point alone, a cutoff of 400 eV and the PAW files Al_GW, N and Ru_sv_GW. The starting structure and the spin came from an earlier search over sites, shapes and spins, in r²SCAN and HSE06 in our DFT code. HSE06 relaxed it at that spin, aiming at forces under 0.05 eV/Å. Each method was then made self-consistent at that one structure and spin, from HSE06's orbitals. To show the one k-point's error, which is probably smaller in the hybrids, PBEsol was also run on a 2×2×2 Monkhorst–Pack mesh. The contact term includes VASP's perturbative term for the core's polarisation at N and Ru, which VASP finds with a GGA's potential in every method. It leaves out the frozen core's polarisation at Al. The calculation is scalar-relativistic, with no spin–orbit coupling, and so has no g shift and no orbital term. It has no vibrations either. Nuclear spins, moments and abundances are from EasySpin's table, after Stone (IAEA INDC(NDS)-0658 and 0650).", "lab_check": "For transition-metal guests' own nuclei, the method missed its check against 28 measured couplings: HSE06's median error in a coupling's size was 39%, with 8 within 30%. DD-PBE0's was 39%, r²SCAN's 51% and PBEsol's 48%. Even the 16 d³ and d⁵ ions of V to Fe, which have little orbital moment, were all too small in size in HSE06, by 30 to 57%. The 5 d⁷ and d⁸ ions of Co, Ni and Cu, whose orbital term is left out, were all too large, by 15 to 216%. For nuclei other than transition-metal guests' own, the method passed its check against 73 measured couplings of 45 centres: HSE06's median error in a coupling's size was 7%, with 65 within 30%. DD-PBE0's was 7%, r²SCAN's 10% and PBEsol's 19%. HSE06's median error in 16 measured quadrupole couplings' sizes was 8%, and 58 of 71 centres had the point group of their source's model. Signs weren't checked, and many of the measured values were read from abstracts or from others' tables. Another 8 measured centres have no finished calculation.", "known_error": "In tests in HSE06 on a few centres, the largest coupling of the atom with the most spin changed by up to 7% in a cell twice as large (5 centres, in SiC, AlN, Si₃N₄ and HfO₂), by up to 3% with a higher cutoff and finer grids (9 centres), and by under 1% when relaxed further (10). In the first two of those tests, weaker couplings changed by up to 11% and 6%. All of those were at the Γ point. For five more centres in smaller cells of InGaZnO₄, In₂O₃ and ZnO, three of them at a mean-value point, the higher cutoff and finer grids changed none by over 4%. In narrower gaps the spin reaches further, and the errors are larger: for Se⁺ in Si, in PBEsol, 512 sites on a mesh changed the nearest Si's coupling by about 20%, and a weaker one by over a factor of two. Each PAW file was tested on a few small radicals or free ions, against all-electron X2C in PySCF in the same functional, with the coupling's operator by our own code. Each isotope below has VASP's error in a for the worst test with s-like spin, and for the worst with pure p or d spin, whose a comes from polarisation alone, where there was such a test. Those errors are percentages of the all-electron HSE06 value, and a positive one lies on the side away from zero. With p or d spin, much of r²SCAN's and PBEsol's difference from HSE06 in a is this error in the core's treatment, so b and the atoms' spins compare the functionals more fairly. The field gradients weren't tested in that way. Quadrupole couplings of B, Zn, Ga, Ge and In may be somewhat off. Searching 47 defects again, with three times the random moves, found a state that was over 0.1 eV lower at 5 of their 154 stable charges (3%), all in oxides.", "definitions": "Couplings are for H = S·A·I, with the state's whole spin S, and include the sign of the isotope's magnetic moment. The isotropic part a is the contact term. The axial part b is half of the dipolar principal value of largest size, so an axial tensor has a + 2b along its axis and a − b across it. At g = 2, 28.0 MHz splits a line by 1 mT. Vzz is the electric field gradient's principal value of largest size, and η is |Vxx − Vyy|/|Vzz|. In the methods other than HSE06, b and Vzz are from the principal values whose axes lie nearest to HSE06's. An atom's spin is the net spin, in electrons, of all the space that is nearer to it than to any other atom, so a vacancy's is shared among its neighbours. The parts by angular momentum are those within its PAW sphere, which misses much of a diffuse orbital and can take in some of a neighbour's. Places are in Å from the defect's middle. They and the axes are in the Cartesian frame of the primitive cell below. A small v is a vacancy.", "notes": ["Spin lies in the d shell of Ru. Except in high-spin d⁵ and octahedral d³, the missing orbital term can change its couplings by up to a factor of three, or even their sign.", "The quadrupole coupling of Al may be somewhat too small, through its PAW file.", "The quadrupole coupling of Ru may be somewhat off, through its PAW file."], "structure_in_HSE06": {"in_words": "One Ru lies on a 4-fold site of Al, with 4 N at 1.86 to 1.96 Å.", "atoms_as_element_x_y_z_spin": ["Ru 0.00 0.00 0.00 0.69", "N 0.01 1.80 -0.44 0.09", "N -1.56 -0.96 -0.46 0.04", "N 1.57 -0.96 -0.46 0.04", "N 0.00 -0.03 1.96 0.05"]}, "spin_on_all_atoms_by_element": {"HSE06": {"Al": 0.06, "N": 0.26, "Ru": 0.69}, "DD-PBE0": {"Al": 0.06, "N": 0.26, "Ru": 0.68}, "r²SCAN": {"Al": 0.06, "N": 0.29, "Ru": 0.64}, "PBEsol": {"Al": 0.08, "N": 0.34, "Ru": 0.58}, "PBEsol on the mesh": {"Al": 0.07, "N": 0.35, "Ru": 0.58}}, "isotopes": {"¹⁰¹Ru": {"I": "5/2", "γ/2π_MHz/T": -2.195, "Q_barn": 0.46, "natural_abundance_percent": 17.06, "tests_on_radicals": {"with pure d spin": {"all_electron_a_in_HSE06_MHz": 149, "VASP's_error_percent": {"HSE06": 1, "r²SCAN": 4, "PBEsol": 0}}}}, "²⁷Al": {"I": "5/2", "γ/2π_MHz/T": 11.103, "Q_barn": 0.1466, "natural_abundance_percent": 100.0, "tests_on_radicals": {"with s-like spin": {"all_electron_a_in_HSE06_MHz": 640, "VASP's_error_percent": {"HSE06": -1, "r²SCAN": -5, "PBEsol": 0}}, "with pure p spin": {"all_electron_a_in_HSE06_MHz": -118, "VASP's_error_percent": {"HSE06": 4, "r²SCAN": 11, "PBEsol": -4}}, "VASP's_error_in_b_in_HSE06_percent": 0}}, "¹⁴N": {"I": "1", "γ/2π_MHz/T": 3.078, "Q_barn": 0.02044, "natural_abundance_percent": 99.632, "tests_on_radicals": {"with s-like spin": {"all_electron_a_in_HSE06_MHz": 127, "VASP's_error_percent": {"HSE06": 2, "r²SCAN": 13, "PBEsol": 5}}, "with pure p spin": {"all_electron_a_in_HSE06_MHz": 26.2, "VASP's_error_percent": {"HSE06": 6, "r²SCAN": 67, "PBEsol": 22}}, "VASP's_error_in_b_in_HSE06_percent": 3}}}, "about_the_shells": "No symmetry was imposed on the runs. The approximate point group has those of the crystal's operations that keep the nearby atoms within 0.07 Å (0.2 Å in a flexible network, if its bonds match), and the main spins and their couplings within 15%, in HSE06 or on a mesh if one was run. Spins and tensors are averaged over it, since the supercell and its k-point often have less symmetry than the defect. Where they split like nuclei by more than that, the group found is too low. A shell is the nuclei of one element that lie about as far from the defect's middle and whose principal values match within about 5% of the largest, by symmetry or by chance. Its values are their mean, and its place, neighbours and axis are those of one of them. Only the defect's own atoms, those with the most spin and the most strongly coupled are given, and none that lies nearly as close to the defect's image in the next cell. The values are for one frozen structure, whose spin can be gathered on fewer atoms than ESR finds. A real centre that hops or tunnels between like distortions shows their average, and one on another of the host's sites may differ.", "approximate_point_group": "Cs", "shells": [{"nucleus": "¹⁰¹Ru", "count": 1, "role": "the defect's own and the one with the most spin in HSE06", "place_Å": "0.00 0.00 0.00", "neighbours": "4 N at 1.86 to 1.96 Å", "spin_on_each_atom": {"HSE06": 0.687, "DD-PBE0": 0.684, "r²SCAN": 0.643, "PBEsol": 0.584, "PBEsol on the mesh": 0.578}, "spin_in_its_sphere_in_HSE06": {"s": 0.003, "p": -0.005, "d": 0.672, "f": -0.001}, "isotropic_a_MHz": {"HSE06": 56.9, "DD-PBE0": 58.5, "r²SCAN": 53.7, "PBEsol": 36.4, "PBEsol on the mesh": 36.0}, "core's_part_of_a_in_HSE06_MHz": 19.2, "axial_b_MHz": {"HSE06": -29.9, "DD-PBE0": -29.8, "r²SCAN": -26.3, "PBEsol": -27.1, "PBEsol on the mesh": -26.8}, "principal_values_in_HSE06_MHz": [100, 73.3, -2.97], "axis_of_b_in_HSE06": "0.00 0.78 0.62", "quadrupole_coupling_eQVzz/h_MHz": {"HSE06": 182, "DD-PBE0": 181, "r²SCAN": 167, "PBEsol": 162, "PBEsol on the mesh": 160}, "η_in_HSE06": 0.03}, {"nucleus": "²⁷Al", "count": 1, "place_Å": "0.00 1.79 -2.44", "from_the_nearest_atom_with_the_most_spin_Å": 3.03, "neighbours": "4 N at 1.85 to 2.01 Å", "spin_on_each_atom": {"HSE06": 0.012, "DD-PBE0": 0.012, "r²SCAN": 0.013, "PBEsol": 0.014, "PBEsol on the mesh": 0.014}, "spin_in_its_sphere_in_HSE06": {"s": 0.002, "p": 0.006, "d": 0.003}, "isotropic_a_MHz": {"HSE06": 18.0, "DD-PBE0": 18.3, "r²SCAN": 20.9, "PBEsol": 21.7, "PBEsol on the mesh": 20.3}, "axial_b_MHz": {"HSE06": 3.19, "DD-PBE0": 3.21, "r²SCAN": 3.28, "PBEsol": 3.43, "PBEsol on the mesh": 3.34}, "principal_values_in_HSE06_MHz": [24.3, 15.0, 14.5], "axis_of_b_in_HSE06": "0.00 -0.10 0.99", "quadrupole_coupling_eQVzz/h_MHz": {"HSE06": 13.0, "DD-PBE0": 13.0, "r²SCAN": 12.5, "PBEsol": 12.5, "PBEsol on the mesh": 12.5}, "η_in_HSE06": 0.28}, {"nucleus": "²⁷Al", "count": 2, "place_Å": "3.17 -0.01 0.17", "from_the_nearest_atom_with_the_most_spin_Å": 3.18, "neighbours": "4 N at 1.86 to 1.96 Å", "spin_on_each_atom": {"HSE06": 0.008, "DD-PBE0": 0.008, "r²SCAN": 0.009, "PBEsol": 0.01, "PBEsol on the mesh": 0.009}, "spin_in_its_sphere_in_HSE06": {"s": 0.002, "p": 0.005, "d": 0.001}, "isotropic_a_MHz": {"HSE06": 14.5, "DD-PBE0": 14.7, "r²SCAN": 16.2, "PBEsol": 16.3, "PBEsol on the mesh": 13.4}, "axial_b_MHz": {"HSE06": 2.24, "DD-PBE0": 2.25, "r²SCAN": 2.31, "PBEsol": 2.41, "PBEsol on the mesh": 2.41}, "principal_values_in_HSE06_MHz": [19.0, 12.5, 12.1], "axis_of_b_in_HSE06": "0.85 0.44 0.30", "quadrupole_coupling_eQVzz/h_MHz": {"HSE06": 8.42, "DD-PBE0": 8.44, "r²SCAN": 8.06, "PBEsol": 8.11, "PBEsol on the mesh": 8.08}, "η_in_HSE06": 0.31}, {"nucleus": "¹⁴N", "count": 1, "place_Å": "0.01 1.80 -0.44", "from_the_nearest_atom_with_the_most_spin_Å": 1.86, "neighbours": "1 Ru at 1.86 Å and 3 Al at 1.96 to 2.01 Å", "spin_on_each_atom": {"HSE06": 0.089, "DD-PBE0": 0.09, "r²SCAN": 0.097, "PBEsol": 0.099, "PBEsol on the mesh": 0.099}, "spin_in_its_sphere_in_HSE06": {"s": 0.001, "p": 0.057}, "isotropic_a_MHz": {"HSE06": 0.71, "DD-PBE0": 0.57, "r²SCAN": 4.29, "PBEsol": 0.12, "PBEsol on the mesh": 0.13}, "core's_part_of_a_in_HSE06_MHz": -4.62, "axial_b_MHz": {"HSE06": 5.77, "DD-PBE0": 5.76, "r²SCAN": 5.7, "PBEsol": 5.47, "PBEsol on the mesh": 5.43}, "principal_values_in_HSE06_MHz": [12.3, -5.78, -4.35], "axis_of_b_in_HSE06": "0.00 0.25 0.97", "quadrupole_coupling_eQVzz/h_MHz": {"HSE06": 1.93, "DD-PBE0": 1.92, "r²SCAN": 1.85, "PBEsol": 1.57, "PBEsol on the mesh": 1.54}, "η_in_HSE06": 0.22}, {"nucleus": "²⁷Al", "count": 1, "place_Å": "0.00 1.80 2.64", "from_the_nearest_atom_with_the_most_spin_Å": 3.2, "neighbours": "4 N at 1.87 to 1.96 Å", "spin_on_each_atom": {"HSE06": 0.007, "DD-PBE0": 0.007, "r²SCAN": 0.008, "PBEsol": 0.009, "PBEsol on the mesh": 0.009}, "spin_in_its_sphere_in_HSE06": {"s": 0.001, "p": 0.005, "d": 0.002}, "isotropic_a_MHz": {"HSE06": 4.82, "DD-PBE0": 5.0, "r²SCAN": 6.89, "PBEsol": 6.01, "PBEsol on the mesh": 6.35}, "axial_b_MHz": {"HSE06": 2.46, "DD-PBE0": 2.48, "r²SCAN": 2.52, "PBEsol": 2.75, "PBEsol on the mesh": 2.69}, "principal_values_in_HSE06_MHz": [9.75, 2.69, 2.03], "axis_of_b_in_HSE06": "0.00 0.94 0.35", "quadrupole_coupling_eQVzz/h_MHz": {"HSE06": 6.94, "DD-PBE0": 6.95, "r²SCAN": 6.65, "PBEsol": 6.76, "PBEsol on the mesh": 6.66}, "η_in_HSE06": 0.22}, {"nucleus": "¹⁴N", "count": 1, "place_Å": "0.00 -0.03 1.96", "from_the_nearest_atom_with_the_most_spin_Å": 1.96, "neighbours": "3 Al at 1.95 to 1.96 Å and 1 Ru at 1.96 Å", "spin_on_each_atom": {"HSE06": 0.052, "DD-PBE0": 0.053, "r²SCAN": 0.059, "PBEsol": 0.068, "PBEsol on the mesh": 0.067}, "spin_in_its_sphere_in_HSE06": {"s": 0.001, "p": 0.033}, "isotropic_a_MHz": {"HSE06": 0.07, "DD-PBE0": -0.01, "r²SCAN": 2.73, "PBEsol": -0.01, "PBEsol on the mesh": -0.05}, "core's_part_of_a_in_HSE06_MHz": -2.66, "axial_b_MHz": {"HSE06": 4.02, "DD-PBE0": 4.01, "r²SCAN": 4.09, "PBEsol": 3.99, "PBEsol on the mesh": 3.92}, "principal_values_in_HSE06_MHz": [8.11, -4.5, -3.4], "axis_of_b_in_HSE06": "0.00 1.00 -0.04", "quadrupole_coupling_eQVzz/h_MHz": {"HSE06": 2.63, "DD-PBE0": 2.62, "r²SCAN": 2.52, "PBEsol": 2.29, "PBEsol on the mesh": 2.29}, "η_in_HSE06": 0.52}, {"nucleus": "¹⁴N", "count": 2, "place_Å": "-1.56 -0.96 -0.46", "from_the_nearest_atom_with_the_most_spin_Å": 1.89, "neighbours": "1 Ru at 1.89 Å and 3 Al at 1.95 to 1.97 Å", "spin_on_each_atom": {"HSE06": 0.038, "DD-PBE0": 0.038, "r²SCAN": 0.043, "PBEsol": 0.05, "PBEsol on the mesh": 0.052}, "spin_in_its_sphere_in_HSE06": {"p": 0.022}, "isotropic_a_MHz": {"HSE06": -0.31, "DD-PBE0": -0.37, "r²SCAN": 1.69, "PBEsol": -0.28, "PBEsol on the mesh": -0.27}, "core's_part_of_a_in_HSE06_MHz": -1.82, "axial_b_MHz": {"HSE06": 3.38, "DD-PBE0": 3.37, "r²SCAN": 3.34, "PBEsol": 3.13, "PBEsol on the mesh": 3.22}, "principal_values_in_HSE06_MHz": [6.46, -4.56, -2.82], "axis_of_b_in_HSE06": "-0.54 0.56 0.63", "quadrupole_coupling_eQVzz/h_MHz": {"HSE06": 2.41, "DD-PBE0": 2.4, "r²SCAN": 2.32, "PBEsol": 2.05, "PBEsol on the mesh": 2.03}, "η_in_HSE06": 0.7}, {"nucleus": "²⁷Al", "count": 2, "place_Å": "-1.58 -0.95 -2.43", "from_the_nearest_atom_with_the_most_spin_Å": 3.05, "neighbours": "4 N at 1.86 to 1.96 Å", "spin_on_each_atom": {"HSE06": 0.002, "DD-PBE0": 0.003, "r²SCAN": 0.003, "PBEsol": 0.003, "PBEsol on the mesh": 0.003}, "spin_in_its_sphere_in_HSE06": {"p": 0.002}, "isotropic_a_MHz": {"HSE06": 4.25, "DD-PBE0": 4.36, "r²SCAN": 4.58, "PBEsol": 4.95, "PBEsol on the mesh": 4.9}, "axial_b_MHz": {"HSE06": 1.08, "DD-PBE0": 1.08, "r²SCAN": 1.09, "PBEsol": 1.15, "PBEsol on the mesh": 1.17}, "principal_values_in_HSE06_MHz": [6.41, 3.32, 3.04], "axis_of_b_in_HSE06": "0.29 0.16 0.94", "quadrupole_coupling_eQVzz/h_MHz": {"HSE06": 9.31, "DD-PBE0": 9.32, "r²SCAN": 8.94, "PBEsol": 8.88, "PBEsol on the mesh": 8.83}, "η_in_HSE06": 0.38}], "agreement_between_methods": {"about": "Each is against HSE06. The overlap is 1 − Σ|s − s′|/Σ(|s| + |s′|) over all atoms, and is 1 where their spins are the same. The counts and the mean are over the shells above that have a principal value of 5 MHz or more in HSE06, and the mean is of the changes' sizes, in the principal value whose axis lies nearest to that of HSE06's largest. DD-PBE0 has nearly HSE06's share of exact exchange in this host, so their agreement is little test.", "DD-PBE0": {"overlap_of_the_atoms'_spins": 1.0, "shells_with_the_same_sign_of_a": "7 of 8", "same_strongest_shell": true, "mean_change_in_the_largest_principal_value_percent": 1}, "r²SCAN": {"overlap_of_the_atoms'_spins": 0.96, "shells_with_the_same_sign_of_a": "7 of 8", "same_strongest_shell": true, "mean_change_in_the_largest_principal_value_percent": 19}, "PBEsol": {"overlap_of_the_atoms'_spins": 0.9, "shells_with_the_same_sign_of_a": "7 of 8", "same_strongest_shell": true, "mean_change_in_the_largest_principal_value_percent": 13}}, "host_crystal": {"space_group": "P6_3mc", "primitive_cell_Å": ["3.1071 0.0000 0.0000", "-1.5536 2.6908 0.0000", "0.0000 0.0000 4.9789"], "supercell_matrix": [[-4, 0, 0], [1, -2, 2], [2, 5, 0]], "nearest_image_Å": 12.4}, "run_times": ["a rough start in PBEsol or PBEsol+U, an HSE06 relaxation, and the couplings in HSE06 and then in the three other methods, and in PBEsol on a mesh, in VASP (160 atoms): 5,408 s on 16 vCPUs (AMD EPYC)."]}